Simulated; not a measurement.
{"formula": "VHP2O7", "space_group": "P2_1", "property": "a calculation that gave no result", "of": {"calculation": "magnetocrystalline anisotropy", "settings": {"functional": "r2SCAN", "self-consistent": false}}, "method": {"name": "magnetocrystalline anisotropy, for the crystal as relaxed in r²SCAN+U (U = 1 eV on V)", "program": "dft"}, "notes": ["The remaining notes are on the crystal's structure and ground state.", "In our tests on oxides, the gap in r²SCAN with a U missed measured ones by 0.5 eV on average, and was about as often too wide as too narrow.", "r²SCAN+U can choose the wrong magnetic order, or give one to a crystal that really has none."], "caution": "The crystal's structure or ground state is in some doubt; see the notes after the results.", "structure": {"cell": {"a": 4.914, "b": 7.801, "c": 7.253, "beta": 111.29}, "sites": [["V", "2a", 0.042, 0, 0.2343], ["H", "2a", 0.2237, 0.1853, 0.9221], ["P", "2a", 0.3638, 0.8197, 0.9583], ["P", "2a", 0.3597, 0.7108, 0.5785], ["O", "2a", 0.2219, 0.6521, 0.9723], ["O", "2a", 0.1867, 0.5563, 0.5932], ["O", "2a", 0.2472, 0.9743, 0.027], ["O", "2a", 0.2423, 0.8033, 0.3825], ["O", "2a", 0.3155, 0.1748, 0.3662], ["O", "2a", 0.2939, 0.3032, 0.9141], ["O", "2a", 0.3424, 0.8538, 0.7394]], "relaxed_in": "r²SCAN+U (U = 1 eV on V)", "starting_structure": "a calculated one from the Open Quantum Materials Database"}, "ground_state": {"method": "r²SCAN+U", "program": "dft", "energy_above_hull_meV_per_atom": 21, "magnetic_order": "ferromagnetic", "kind_of_order_is_decided_in_this_method": false}, "notes_on_the_results": {"notes": ["The anisotropy is not settled, since second variation comes out unstable, and self-consistent runs alone aren't made for an order of so low a symmetry. The finest k-mesh has 60 points, with a smearing of 0.05 eV. An unstable response may be the method's fault, or the calculated collinear order may be no minimum.", "The remaining notes are on the crystal's structure and ground state.", "The crystal lies 21 meV per atom above another structure of this formula, one built by analogy with a form of FeHP₂O₇, in space group P2_1/c.", "The magnetic order is undecided, since the lowest states are too close to rank with confidence.", "The gap depends on the order: in r²SCAN+U and on the same k-points, another state, with opposed spins and no net moment, has a gap that is 0.18 eV wider."]}, "run_times": {"this_calculation": ["r²SCAN single point with force-theorem magnetic anisotropy, stopped by an error, 3 runs (22 atoms, 40 k-points, spin-polarised): 26 s to 1.9 min each on 16 vCPUs, summing to 4.1 min.", "r²SCAN single point (22 atoms, 40 k-points, spin-polarised): 1.8 min on 4 vCPUs (Intel Xeon).", "r²SCAN single point (22 atoms, 60 k-points, spin-polarised): 14 s on 16 vCPUs (AMD EPYC).", "pymatgen, Ewald sums of magnetic dipoles: 1 s on 4 vCPUs (AMD EPYC).", "Together these used 76 vCPU-minutes."]}}